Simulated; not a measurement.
{"formula": "Gd4TiO4Se4", "space_group": "C2/m", "property": "refractive index and optical absorption", "method": {"name": "r²SCAN by independent particles, moved to HSE06's gap, without excitons, local fields, phonons or spin–orbit coupling", "program": "dft", "known_error": "We have no test on magnets, and in our tests on 54 other crystals with direct gaps over 1.2 eV, it missed the refractive index measured below the gap by 3% on average."}, "notes": ["In a magnet one shift for all transitions is crude, and those within an ion's own shell, which colour many such crystals, are missing. r²SCAN misplaces the f levels of Gd, so the transitions from or to them are unreliable.", "The onsets share the error of HSE06's gap. In our tests on 150 semiconductors to which it gave 1 to 4 eV, HSE06 missed the measured gap by 0.3 eV on average, and was up to about 1 eV too narrow in ionic ones.", "The remaining notes are on the crystal's structure and ground state.", "r²SCAN can choose the wrong magnetic order, or give one to a crystal that really has none."], "caution": "The crystal's structure or ground state is in some doubt; see the notes after the results.", "structure": {"cell": {"a": 15.881, "b": 3.761, "c": 9.699, "beta": 117.85}, "sites": [["Gd", "4i", 0.2233, 0, 0.3258], ["Gd", "4i", 0.475, 0, 0.6689], ["Ti", "2a", 0, 0, 0], ["O", "4i", 0.0517, 0, 0.2204], ["O", "4i", 0.3172, 0, 0.5901], ["Se", "4i", 0.116, 0, 0.6322], ["Se", "4i", 0.3793, 0, 0.984]], "relaxed_in": "r²SCAN", "starting_structure": "a measured one from the Crystallography Open Database"}, "values": {"refractive_index_at_long_wavelengths": 2.65, "electronic_permittivity": 7.09, "refractive_index_at_589_nm": 2.4, "refractive_index_at_589_nm_by_polarisation": {"along b": 1.98, "at 5° from c": 2.57, "nearly perpendicular to the bc plane": 2.64}, "birefringence_at_long_wavelengths": 0.525, "birefringence_at_589_nm": 0.656, "abbe_number": null, "onset_of_direct_absorption_at_1_per_μm_eV": 1.42, "onset_above_band_gap_eV": 0.11, "onset_of_direct_absorption_at_10_per_μm_eV": 1.74, "direct_absorption_at_589_nm_per_μm": 10, "efficiency_of_an_ideal_solar_cell_0.5_μm_thick_by_direct_absorption_percent": 29.9}, "ground_state": {"method": "r²SCAN", "program": "dft", "energy_above_hull_meV_per_atom": 0, "magnetic_order": "antiferromagnetic", "kind_of_order_is_decided_in_this_method": false}, "notes_on_the_results": {"notes": ["Every transition is moved up by 0.61 eV, which makes the least direct gap 1.39 eV, as in HSE06. The band gap in HSE06 is 1.31 eV, and without phonons nothing is absorbed between the two.", "The transition across r²SCAN's least direct gap is weak: its Kane energy 2|p|²/m is 0.27 eV, as a mean over polarisations. The first transition at that point whose mean Kane energy is 1 eV or more lies 2.67 eV higher.", "Some polarisation reaches 1 per μm at 1.39 eV, and at 2.32 eV all of them do, a spread of 0.93 eV. The first polarisation lies nearly perpendicular to the bc plane and the last along c, 82° apart.", "Up to 8 eV, the mean ε₂, smoothed, has peaks of 3.5 at 1.8 eV, 2.0 at 2.8 eV, 6.6 at 3.8 eV and 8.1 at 6.5 eV.", "Light of 589 nm lies above the direct gap, so the index there is the real part of a complex one, which we haven't tested and which can change fast with the wavelength. The mean index doesn't rise from 656 nm to 486, where it is 2.74 and 2.63, so it has no Abbe number.", "The mean indices, the absorption, its onsets and the efficiency are from n and k averaged over the three principal polarisations, whose permittivities are the eigenvalues of the complex tensor. The electronic permittivity is the mean of those eigenvalues in the static limit, and so needn't be the mean index squared. At 589 nm the three polarisations have indices of 1.98, 2.57 and 2.64, and coefficients 4πk/λ of 24, 0.71 and 5.9 per μm. The onsets that are given for single polarisations are for linear ones, which needn't be these. Where the polarisations differ much, a real film or powder can be far from their mean, depending on its grains' size and orientation.", "Sunlight (AM1.5G) offers 35.7 mA/cm² above the band gap of 1.31 eV, of which a film 500 nm thick on a mirror, with no reflection at its front, absorbs 32.2 by direct transitions. With only the radiative loss of a perfect absorber with that gap, a film's efficiency would be 29.9%.", "The remaining notes are on the crystal's structure and ground state.", "The magnetic order is undecided, since the lowest states are too close to rank with confidence.", "At its size, the gap in r²SCAN is typically 20 to 40% too narrow, by our tests, and can be under half the real one."]}, "run_times": {"this_property": ["HSE06 single point with band energies (26 atoms, 18 k-points, bands at 8 k-points, spin-polarised): 2.1 min on 32 vCPUs (AMD EPYC).", "r²SCAN single point with independent-particle optics, 2 runs (26 atoms, 96 k-points, spin-polarised): 2.6 min (1 k-point for the optics, 143 empty bands) and 3.0 h (205 empty bands) on 16 vCPUs (AMD EPYC).", "Together these used 50 vCPU-hours."]}}